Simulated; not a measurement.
{"formula": "MnInTaO6", "space_group": "P4_2nm", "property": "infrared spectrum", "method": {"name": "r²SCAN+U (U = 1.7 eV on Mn), from the harmonic vibrations at Γ and the Born charges, with those charges from Berry phases, and with the electronic permittivity in HSE06", "program": "dft", "known_error": "In our tests of r²SCAN on 200 measured infrared and Raman lines of 41 crystals, half of the frequencies were within 1.6% and nine in ten within 7%, soft ones worst, but no intensity was compared with a measurement; none of those tests was on a magnet."}, "notes": ["In our tests HSE06's electronic permittivity was 5% below the measured one in MnO, and 7 to 25% below PBEsol+U's in four oxides.", "By symmetry, the optical modes are 3B1 + 9B2, seen in Raman spectra alone; 8A1 + 14E, seen in both Raman and infrared spectra; and 3A2, seen in neither.", "Only a few kinds of bond are examined in naming a mode's motion, so it may also stretch others.", "The lines are at their harmonic, transverse frequencies. Stability away from Γ wasn't calculated. Intensities are areas, averaged over directions and for a mole of the formula as it's written. A relative one has the largest as 100, and is null where symmetry forbids the line. Brackets give the direction of the field that is absorbed. Only the main shares of the kinetic energy are given.", "The values leave out spin–orbit coupling.", "The remaining notes are on the crystal's structure and ground state.", "In our tests on oxides, the gap in r²SCAN with a U missed measured ones by 0.5 eV on average, and was about as often too wide as too narrow.", "r²SCAN+U can choose the wrong magnetic order, or give one to a crystal that really has none."], "caution": "Some of these results are doubtful; see the notes after them.", "structure": {"cell": {"a": 4.682, "c": 9.207}, "sites": [["Mn", "2a", 0, 0, 0], ["In", "2a", 0, 0, 0.3323], ["Ta", "2a", 0, 0, 0.6637], ["O", "4c", 0.1802, 0.1802, 0.8382], ["O", "4c", 0.1996, 0.1996, 0.1505], ["O", "4c", 0.2125, 0.2125, 0.5139]], "relaxed_in": "r²SCAN+U (U = 1.7 eV on Mn)", "starting_structure": "a calculated one from the Alexandria database"}, "values": {"infrared_active_lines": 22, "strongest_line_cm-1": 434, "its_intensity_km_per_mol": 2732, "total_intensity_km_per_mol": 12481, "highest_polar_longitudinal_frequency_cm-1": 809, "lines": [{"frequency_cm-1": 77, "symmetry": "E (⊥ c)", "relative_intensity": 0, "raman_active": true, "kinetic_energy": "Ta 61%, In 32%"}, {"frequency_cm-1": 124, "symmetry": "B1", "relative_intensity": null, "raman_active": true, "kinetic_energy": "O 100%"}, {"frequency_cm-1": 127, "symmetry": "E (⊥ c)", "relative_intensity": 0, "raman_active": true, "kinetic_energy": "In 52%, Mn 20%, Ta 18%"}, {"frequency_cm-1": 135, "symmetry": "B2", "relative_intensity": null, "raman_active": true, "kinetic_energy": "Ta 47%, In 42%"}, {"frequency_cm-1": 176, "symmetry": "E (⊥ c)", "relative_intensity": 0, "raman_active": true, "kinetic_energy": "In 64%, Ta 26%"}, {"frequency_cm-1": 185, "symmetry": "A2", "relative_intensity": null, "raman_active": false, "kinetic_energy": "O 100%"}, {"frequency_cm-1": 215, "symmetry": "B2", "relative_intensity": null, "raman_active": true, "kinetic_energy": "Ta 44%, In 43%"}, {"frequency_cm-1": 230, "symmetry": "E (⊥ c)", "relative_intensity": 53, "raman_active": true, "kinetic_energy": "O 55%, Ta 31%"}, {"frequency_cm-1": 234, "symmetry": "A1 (∥ c)", "relative_intensity": 0, "raman_active": true, "kinetic_energy": "In 56%, Ta 42%"}, {"frequency_cm-1": 253, "symmetry": "A2", "relative_intensity": null, "raman_active": false, "kinetic_energy": "O 100%"}, {"frequency_cm-1": 261, "symmetry": "E (⊥ c)", "relative_intensity": 9, "raman_active": true, "kinetic_energy": "O 83%"}, {"frequency_cm-1": 284, "symmetry": "E (⊥ c)", "relative_intensity": 6, "raman_active": true, "kinetic_energy": "O 75%"}, {"frequency_cm-1": 308, "symmetry": "A1 (∥ c)", "relative_intensity": 43, "raman_active": true, "kinetic_energy": "O 38%, Mn 28%, Ta 17%"}, {"frequency_cm-1": 312, "symmetry": "B1", "relative_intensity": null, "raman_active": true, "kinetic_energy": "O 100%"}, {"frequency_cm-1": 316, "symmetry": "B2", "relative_intensity": null, "raman_active": true, "kinetic_energy": "Mn 67%, O 26%"}, {"frequency_cm-1": 341, "symmetry": "E (⊥ c)", "relative_intensity": 7, "raman_active": true, "kinetic_energy": "Mn 51%, O 39%"}, {"frequency_cm-1": 346, "symmetry": "E (⊥ c)", "relative_intensity": 52, "raman_active": true, "kinetic_energy": "Mn 56%, O 41%"}, {"frequency_cm-1": 411, "symmetry": "B1", "relative_intensity": null, "raman_active": true, "kinetic_energy": "O 100%"}, {"frequency_cm-1": 421, "symmetry": "E (⊥ c)", "relative_intensity": 7, "raman_active": true, "kinetic_energy": "O 87%"}, {"frequency_cm-1": 426, "symmetry": "A2", "relative_intensity": null, "raman_active": false, "kinetic_energy": "O 100%"}, {"frequency_cm-1": 434, "symmetry": "A1 (∥ c)", "relative_intensity": 100, "raman_active": true, "kinetic_energy": "Mn 59%, O 41%", "motion": "stretches Mn–O"}, {"frequency_cm-1": 448, "symmetry": "E (⊥ c)", "relative_intensity": 1, "raman_active": true, "kinetic_energy": "O 98%", "motion": "stretches Mn–O and Ta–O"}, {"frequency_cm-1": 471, "symmetry": "B2", "relative_intensity": null, "raman_active": true, "kinetic_energy": "O 96%"}, {"frequency_cm-1": 481, "symmetry": "E (⊥ c)", "relative_intensity": 0, "raman_active": true, "kinetic_energy": "O 94%"}, {"frequency_cm-1": 500, "symmetry": "A1 (∥ c)", "relative_intensity": 1, "raman_active": true, "kinetic_energy": "O 100%"}, {"frequency_cm-1": 533, "symmetry": "E (⊥ c)", "relative_intensity": 100, "raman_active": true, "kinetic_energy": "O 97%", "motion": "stretches Ta–O and Mn–O"}, {"frequency_cm-1": 551, "symmetry": "E (⊥ c)", "relative_intensity": 65, "raman_active": true, "kinetic_energy": "O 92%", "motion": "stretches Mn–O"}, {"frequency_cm-1": 557, "symmetry": "A1 (∥ c)", "relative_intensity": 5, "raman_active": true, "kinetic_energy": "O 98%"}, {"frequency_cm-1": 560, "symmetry": "B2", "relative_intensity": null, "raman_active": true, "kinetic_energy": "O 88%"}, {"frequency_cm-1": 590, "symmetry": "E (⊥ c)", "relative_intensity": 3, "raman_active": true, "kinetic_energy": "O 94%", "motion": "stretches Ta–O"}, {"frequency_cm-1": 615, "symmetry": "B2", "relative_intensity": null, "raman_active": true, "kinetic_energy": "O 99%", "motion": "stretches Ta–O and Mn–O"}, {"frequency_cm-1": 625, "symmetry": "A1 (∥ c)", "relative_intensity": 0, "raman_active": true, "kinetic_energy": "O 100%", "motion": "stretches Ta–O"}, {"frequency_cm-1": 666, "symmetry": "B2", "relative_intensity": null, "raman_active": true, "kinetic_energy": "O 86%", "motion": "stretches Mn–O and Ta–O"}, {"frequency_cm-1": 701, "symmetry": "A1 (∥ c)", "relative_intensity": 2, "raman_active": true, "kinetic_energy": "O 99%"}, {"frequency_cm-1": 716, "symmetry": "B2", "relative_intensity": null, "raman_active": true, "kinetic_energy": "O 91%", "motion": "stretches Ta–O and Mn–O"}, {"frequency_cm-1": 801, "symmetry": "A1 (∥ c)", "relative_intensity": 1, "raman_active": true, "kinetic_energy": "O 100%", "motion": "stretches Ta–O"}, {"frequency_cm-1": 823, "symmetry": "B2", "relative_intensity": null, "raman_active": true, "kinetic_energy": "O 98%", "motion": "stretches Ta–O and Mn–O"}]}, "ground_state": {"method": "r²SCAN+U", "program": "dft", "energy_above_hull_meV_per_atom": 62, "magnetic_order": "antiferromagnetic"}, "notes_on_the_results": {"notes": ["The second strongest line, at 533 cm⁻¹, is 100% as strong as the strongest, so a small error could make them change places.", "The Born charges, as means over directions and each element's atoms, are 4.82 for Mn, 3.77 for In, 7.29 for Ta and −2.65 for O. A line's dipole needn't follow from the mean Born charges, since their principal values run from 3.68 to 5.63 for Mn and from −5.06 to −1.14 for O."]}, "run_times": {"this_property": ["r²SCAN+U finite-difference Γ-point phonons with their ground state (36 atoms, 32 k-points, spin-polarised): 7.8 min on 16 vCPUs (Intel Xeon).", "r²SCAN+U single point with Berry-phase polarisation, 22 runs (36 atoms, 5×5×5 k-mesh, spin-polarised): 26 s to 3.0 min each on 16 vCPUs, summing to 32 min.", "HSE06 single point (36 atoms, 16 k-points, spin-polarised): 63 s on 16 vCPUs (Intel Xeon).", "HSE06 DFPT permittivity and Born charges with their ground state (36 atoms, 16 k-points, further k-points of its own for the field's response, spin-polarised): 6.3 min on 32 vCPUs (Intel Xeon).", "Together these used 14 vCPU-hours."]}}